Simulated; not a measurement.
{"formula": "YIn", "space_group": "Pnma", "property": "optical response and colour of a metal", "method": {"name": "r²SCAN", "program": "dft", "known_error": "In our tests on 21 metals, its reflectance near 633 nm missed the measured one by 4 percentage points in the median, but by 19 to 28 in copper, TiN and AuAl₂, and in an earlier test by 38 in VN."}, "notes": ["The spectrum is that of independent particles, without local fields or spin–orbit coupling. The free electrons' damping isn't calculated, but taken as 0.1 eV. The transitions between bands are smeared by 0.1 eV, and their lifetimes, which would smooth peaks and dips, are left out.", "A reflectance is a flat surface's at normal incidence, and the colour is that of its mirror reflection in daylight. They and ε are means over polarisations. The film is free-standing and has that mean ε, and the sunlight is AM1.5G. The sphere is far smaller than the wavelength, and a value for a range is a mean over photon energy.", "The lowest plasmon is taken as the first energy at which ε₁ rises through zero with an ε₂ under 2, or under 5 if that zero is sharp. The strongest peak of energy loss can lie far higher. Over 8 eV ε₁ often grazes zero, so the plasmon can be many eV wide, and another zero could have counted. Its energy hasn't been tested against measurement."], "caution": "The crystal's structure or ground state is in some doubt; see the notes after the results.", "values": {"unscreened_plasma_energy_of_free_electrons_eV": 2.71, "least_unscreened_plasma_energy_over_polarisations_eV": 2.43, "polarisation_of_plasmon_and_onset": "along b", "lowest_plasmon_eV": 12.26, "interband_onset_eV": null, "reflectance_percent": {"450 nm": 51, "550 nm": 56, "633 nm": 58, "650 nm": 58}, "permittivity_at_633_nm": {"ε1": -3.3, "ε2": 21}, "interband_ε2": {"0.5 eV": 47, "0.75 eV": 31, "1 eV": 32, "1.25 eV": 29, "1.5 eV": 27, "2 eV": 20, "3 eV": 12, "5 eV": 6.1}, "plasmonic_quality_−ε1/ε2_at_633_nm": 0.16, "colour_CIELAB": {"L*": 79, "a*": -1, "b*": 4, "C*": 4}, "sunlight_absorbed_by_an_opaque_piece_percent": 43, "daylight_through_a_10_nm_film_percent": 24, "width_of_hyperbolic_range_eV": 0.0, "absorption_of_a_small_sphere_in_water_um2_per_um3": {"400 to 700 nm": 17, "700 to 1350 nm": 4.8}, "mean_interband_ε2_from_800_to_2500_nm": 31}, "structure": {"cell": {"a": 6.829, "b": 4.946, "c": 6.401}, "sites": [["Y", "4c", 0.1375, 0.25, 0.1301], ["In", "4c", 0.0861, 0.25, 0.6259]], "relaxed_in": "r²SCAN", "starting_structure": "a calculated one from the Alexandria database"}, "ground_state": {"method": "r²SCAN", "program": "dft", "energy_above_hull_meV_per_atom": 37, "magnetic_order": "none"}, "notes_on_the_results": {"notes": ["The free electrons' plasma energy is 2.71 eV (2.4 along a, 3.0 along b and 2.7 along c). The plasmon is given for light polarised along b, where the crystal conducts best. That polarisation's ε₁ first rises through zero at 0.73 eV, but with an ε₂ of 24 that is too damped to count as a plasmon. The lowest zero that is sharp, or has little loss, is the plasmon at 12.26 eV.", "For light polarised along b, the ε₂ of the transitions between bands is already over 1 at 0.3 eV, the lowest energy that is looked at, so no onset is given. A clear window, in which it stays under 1 just above the plasmon, is looked for only where the plasmon lies under 5 eV.", "At 633 nm, by axis, ε is −12 + 25i along a, 4.0 + 25i along b and −1.9 + 14i along c. Depending on the polarisation, it reflects 67% along a, 55% along b and 51% along c, a contrast of 17 points by the unrounded values.", "The absorption of a small sphere of it in water has no strong, clear peak between 0.5 and 5 eV, but rises to 75 μm² per μm³ by 5 eV. The sphere's plasmon needs ε₁ near −3.5 and a small ε₂.", "From 1.39 eV to 3.37 eV, ε₁ is negative for one polarisation and positive for another, and that is the widest of several such stretches. But to count as hyperbolic it has to be larger in size than ε₂ in both, and no such range is 0.05 eV wide. Within that stretch it comes nearest at 1.76 eV, where ε is −11 + 34i along a, 9.0 + 27i along b and −2.0 + 19i along c.", "The remaining notes are on the crystal's structure and ground state.", "Started from a learned potential's guess instead, DFT relaxes the crystal into another form, with space group Pnma and 28.20 Å³ per atom, which is 29 meV per atom lower.", "The crystal lies 37 meV per atom above another structure of this formula, one built by analogy with a form of YAl, in space group Cmcm.", "Another structure of this formula, a measured one (COD 1539397) in space group Pm-3m, lies 20 meV per atom below the crystal."]}, "run_times": {"this_property": ["r²SCAN single point with independent-particle optics (8 atoms, 280 k-points, 140-point k-mesh for the optics, 129 bands, k·p interpolation between the k-points): 82 s on 4 vCPUs (Intel Xeon)."]}}